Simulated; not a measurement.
{"material": "amorphous Hf₆₅Ba₃₅ oxynitride with 31% N", "nominal_atomic_percent": {"Ba": 14.41, "Hf": 26.76, "N": 18.24, "O": 40.59}, "how_its_cells_were_made": "The learned potential PET-MAD-S 1.6 cooled 6 melts of about 99 atoms (starting temperature 4500 K) at 98 to 99 K/ps, with its pressure corrected to DFT's, to 45% of their starting temperature, and then to 300 K in a few ps. VASP, in r²SCAN+rVV10 without spin, then relaxed each glass's atoms and volume at 0 K. Springs kept the hot anions from pairing. So fast a quench leaves more disorder than a real glass has, and the composition may really crystallise or unmix.", "cell": "Number 6 of 6. One cell's values scatter about the glass's.", "atoms_in_the_cell": {"Ba": 14, "Hf": 27, "N": 18, "O": 41}, "structure": {"method": "A learned potential's quench, last relaxed in r²SCAN+rVV10 by our DFT code.", "cubic_cell_side_angstrom": 11.799, "positions_angstrom": {"Ba": [[1.22, 2.23, 8.94], [1.59, 10.28, 3.36], [1.47, 6.09, 3.34], [8.15, 9.49, 3.76], [11.19, 3.21, 4.67], [5.82, 0.72, 3.82], [10.13, 0.09, 2.12], [7.92, 3.34, 6.3], [6.84, 10.54, 8.25], [6.07, 5.8, 3.28], [10.83, 0.17, 6.27], [9.01, 2.76, 10.04], [5.69, 6.38, 11.02], [3.81, 3.82, 6.26]], "Hf": [[2.31, 1.9, 3.64], [3.49, 0.87, 0.81], [9.13, 6.81, 9.66], [3.66, 10.67, 10.13], [9.95, 8.68, 6.93], [11.36, 5.34, 7.19], [8.47, 3.02, 2.69], [5.26, 9.55, 1.63], [3.0, 4.06, 0.34], [1.58, 9.58, 6.97], [0.25, 2.76, 1.02], [6.13, 6.32, 7.44], [3.5, 0.3, 6.87], [5.26, 2.01, 9.59], [11.2, 8.44, 1.23], [0.07, 5.3, 10.99], [4.75, 9.42, 5.49], [7.07, 0.29, 11.8], [8.85, 5.99, 0.96], [9.74, 6.42, 4.04], [0.64, 11.29, 11.14], [5.93, 3.13, 0.97], [9.85, 10.43, 9.99], [2.88, 8.42, 0.11], [2.29, 5.74, 8.83], [4.01, 8.25, 8.38], [0.62, 8.13, 9.7]], "N": [[3.54, 10.29, 8.1], [8.37, 11.7, 10.3], [2.76, 9.23, 5.4], [3.64, 10.43, 0.71], [11.34, 5.84, 5.16], [1.75, 9.63, 10.59], [7.61, 4.46, 1.13], [5.65, 8.23, 6.97], [4.45, 8.72, 10.29], [0.17, 6.03, 9.11], [1.99, 7.81, 8.12], [5.46, 9.48, 3.62], [10.47, 2.99, 2.17], [4.38, 6.06, 8.43], [3.77, 1.75, 8.17], [4.24, 2.73, 11.31], [10.8, 10.08, 11.74], [2.35, 2.54, 1.57]], "O": [[0.62, 0.98, 4.04], [1.48, 11.68, 6.92], [8.77, 4.68, 4.04], [0.4, 0.72, 0.91], [2.43, 0.5, 10.77], [2.09, 6.83, 10.87], [4.52, 7.74, 1.22], [1.58, 4.59, 7.35], [1.34, 8.31, 1.56], [11.52, 3.21, 10.96], [8.73, 1.75, 4.32], [10.66, 6.56, 2.11], [4.62, 4.79, 1.24], [7.0, 10.4, 1.15], [8.04, 1.4, 1.45], [6.8, 2.29, 11.1], [8.94, 10.35, 6.67], [1.03, 4.79, 0.97], [6.07, 5.15, 5.9], [9.78, 5.24, 10.92], [3.57, 1.52, 5.2], [11.57, 9.47, 5.98], [11.11, 7.36, 11.2], [9.87, 6.71, 7.68], [6.27, 3.1, 3.03], [2.05, 3.78, 4.26], [7.48, 5.99, 8.91], [10.65, 9.43, 2.82], [11.33, 9.34, 8.54], [10.45, 3.6, 7.32], [8.1, 7.21, 11.41], [8.89, 8.78, 9.07], [11.3, 0.1, 9.64], [2.08, 4.34, 10.28], [5.42, 1.08, 1.27], [3.32, 0.36, 2.79], [5.4, 0.07, 10.31], [9.06, 7.79, 5.31], [6.72, 2.57, 8.38], [8.17, 7.1, 2.6], [5.27, 11.25, 6.1]]}}, "density": {"method": "The volume that VASP's r²SCAN+rVV10 gave after the learned potential's quench.", "known_error": "It was 4% from the measured density (root mean square) in 45 oxide glasses and dense films.", "g_per_cm3": 7.73}, "thermal_conductivity": {"method": "Calculated by the harmonic theory of Allen and Feldman, in r²SCAN+rVV10 without spin, by our plane-wave PAW DFT code. That relaxed the cell's atoms again at its volume, to 0.003 eV/Å, and found its force constants by perturbation theory, at 500 eV and Γ. They were interpolated to 4×4×4 wavevectors, with the long-ranged forces of the Born charges. A mode's diffusivity sums its couplings to the others by the heat flux, and we gave that sum's delta function a Gaussian's standard deviation of 0.91 meV, which is four spacings of the lower half of the modes. The modes have Bose–Einstein statistics, and the structure is frozen at every temperature. Anharmonicity, the long free paths of sound waves, any electrons' heat and a film's interfaces are left out.", "known_error": "It usually reads low, and it failed its check on films. For about 55 bulk oxide glasses at room temperature, it gave a median 0.8 of the measured value, and 0.65 to 1.1 for eight in ten. About a quarter of those were measured as diffusivities, which we multiplied by our own heat capacities. For 19 oxide and nitride films the median was 0.8 too, but that range was 0.5 to 1.6, and it predicted the changes between one laboratory's films no better than assuming none. In–Zn and In–Ga–Zn oxides read 0.45 to 0.75, and no oxide of Hf or Zr could be checked. Other temperatures are nearly unchecked, and the cold values can be much lower still, as Si₃N₄'s was at 100 K.", "at_300_k_w_per_m_k": 0.553, "along_x_y_and_z_at_300_k_w_per_m_k": [0.561, 0.532, 0.567], "by_temperature_w_per_m_k": {"100 K": 0.312, "150 K": 0.402, "200 K": 0.47, "250 K": 0.518, "300 K": 0.553, "400 K": 0.596, "500 K": 0.62, "600 K": 0.635}}, "dielectric_response": {"method": "Perturbation theory in r²SCAN+rVV10 by our DFT code, on a shifted 2×2×2 mesh, with the ions' part from the harmonic modes at Γ. One soft mode can dominate that part in a cell.", "known_error": "These weren't themselves checked against measurements. In 356 oxide cells both constants were a median 2% above those of a method in VASP, whose static constant erred by about 25% against measured oxides. That one was 1.6 to 1.8 times too high for five of nine films with much La or Zr, and only 0.4 to 0.6 of the four highest measured constants, those of Nb₂O₅, SrTa₂O₆, LaLuO₃ and a bismuth borate.", "electronic_dielectric_constant": 4.5, "static_dielectric_constant": 16.6, "mean_born_charges_e": {"Ba": 2.77, "Hf": 4.34, "N": -3.03, "O": -2.47}}, "run_times": ["r²SCAN+rVV10 relaxation, perturbation theory with a field and Allen–Feldman sums in our DFT code (100 atoms): 1,045 s on 16 vCPUs (AMD EPYC)."]}